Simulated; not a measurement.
{"formula": "Nb5Rh6Sn", "space_group": "Cmmm", "property": "Bader charges", "method": {"name": "r²SCAN, with Bader's analysis of the density", "program": "our DFT code", "known_error": "In our tests on over 100 crystals, our DFT code's and VASP's mean charges of an element differed by 0.01 e in the median, and by about 0.3 e at most, in perchlorates, where our DFT code's match a calculation with all the electrons."}, "notes": ["Sites are numbered by element in the order of the structure's list, and are given only where an element's atoms differ by 0.05 e or more.", "A Bader charge is not an oxidation state: in a salt it's usually smaller, and in an alloy it also counts how the atoms share the space.", "Our own script averages the atoms' charges, and gives any maximum of the density on a bond between two like atoms of a non-metal or metalloid to those atoms.", "Electrons between the atoms, as in an electride, count as an atom's unless the density has a maximum there.", "The values leave out spin–orbit coupling."], "caution": "The crystal's structure or ground state is in some doubt; see the notes after the results.", "structure": {"cell": {"a": 4.055, "b": 12.263, "c": 7.64}, "sites": [["Nb", "2a", 0, 0, 0], ["Nb", "4i", 0, 0.3314, 0], ["Nb", "4j", 0, 0.3311, 0.5], ["Rh", "4l", 0, 0.5, 0.2508], ["Rh", "8n", 0, 0.1684, 0.25], ["Sn", "2d", 0, 0, 0.5]], "relaxed_in": "r²SCAN", "starting_structure": "a calculated one from the Alexandria database"}, "values": {"mean_charges_e": {"Nb": 1.09, "Rh": -0.96, "Sn": 0.32}, "charges_of_unlike_sites_e": {"Nb1": 1.05, "Nb2": 1.08, "Nb3": 1.12}, "mean_basin_volumes_Å3": {"Nb": 13.6, "Rh": 17.6, "Sn": 16.2}}, "ground_state": {"method": "r²SCAN", "program": "our DFT code", "energy_above_hull_meV_per_atom": 58, "magnetic_order": "antiferromagnetic", "kind_of_order_is_decided_in_this_method": false}, "notes_on_the_results": {"notes": ["The remaining notes are on the crystal's structure and ground state.", "The magnetic order is undecided, since the lowest states are too close to rank with confidence. Only some starts reach its moments, and DFT often gives such a metal moments that the real one lacks, so this one's may not be real."]}, "run_times": {"this_property": ["Our DFT code, r²SCAN single point with Bader charges (24 atoms, 288 k-points, spin-polarised): 2.2 min on 16 vCPUs (AMD EPYC)."]}}